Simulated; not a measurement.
{"formula": "CdIn4As4Se", "space_group": "R3m", "property": "Seebeck coefficient against doping and temperature", "of": {"carriers": "electrons"}, "method": {"name": "Boltzmann equation at a constant relaxation time, on HSE06's bands with spin–orbit coupling, as our own script fitted them to its levels and r²SCAN's", "program": "The DFT code and BoltzTraP2 26.3.1", "known_error": "In our tests on five undoped semimetals at 300 K, it had the wrong sign in two, and missed the measured coefficients by 8 to 79 μV/K, while it gave another, Fe₂VAl, a false gap of about 1 eV. In later tests with the DFT code on ScAs and WSi₂, whose bands overlap by over 1 eV, it had the right signs, and missed their small coefficients by up to 7 μV/K. In our tests on 16 doped crystals with gaps under 1 eV in r²SCAN, it missed 66 measured coefficients by 20 μV/K in the median, and nine in ten by under 70. Our checks add no k-points between the lines that a note describes, so a value can occasionally be off by several times what they show, above all where many bands cross near an edge, as in a supercell."}, "notes": ["The undoped values hang on the gap, and the coefficient above all on the assumption that electrons and holes have the same relaxation time. At 300 K they hold only for a perfect crystal, since a real one's defects can outnumber so few carriers.", "Each mass is that of one parabolic band with as many electrons and the same conductivity or Seebeck coefficient. Those are of the electrons alone, and count the undoped crystal's own among them.", "The values without an axis are for grains of all orientations side by side.", "While one sign of carrier conducts, the coefficient depends on how the relaxation time changes with energy, and not on its length. The second set of values has scattering in proportion to the density of states, which in doped crystals missed measurements by more, nearly always falling short, and sometimes had the wrong sign.", "The highest power factor is sought among the dopings of 10¹⁷ to 10²¹ per cm³ that give the coefficient the carriers' own sign, and leave the Fermi level within 0.5 eV of the gap.", "Doping only moves the Fermi level in the static crystal's bands, which is crude at 10²¹ per cm³. Phonon drag and polarons are left out, and whether the crystal can be so doped or so heated isn't calculated."], "caution": "Some of these results are doubtful; see the notes after them.", "values": {"net_doping_per_cm3": [1e+18, 1e+19, 1e+20, 1e+21], "seebeck_coefficient_microvolt_per_K": {"300 K": [-109, -36, null, null], "600 K": [-188, -73, null, null], "900 K": [-197, -107, null, null]}, "seebeck_coefficient_with_scattering_by_density_of_states_microvolt_per_K": {"300 K": [-58, -5, null, null], "600 K": [-119, -16, null, null], "900 K": [-141, -33, null, null]}, "seebeck_coefficient_by_axis_microvolt_per_K": {"a": {"300 K": [-109, -36, null, null], "600 K": [-186, -72, null, null], "900 K": [-189, -107, null, null]}, "c": {"300 K": [-110, -37, null, null], "600 K": [-190, -73, null, null], "900 K": [-218, -107, null, null]}}, "conductivity_over_relaxation_time_1e18_per_ohm_m_s": {"300 K": [0.57, 3.6, null, null], "600 K": [0.51, 3.4, null, null], "900 K": [0.63, 3.2, null, null]}, "conductivity_over_relaxation_time_by_axis_1e18_per_ohm_m_s": {"a": {"300 K": [0.6, 3.7, null, null], "600 K": [0.53, 3.5, null, null], "900 K": [0.67, 3.3, null, null]}, "c": {"300 K": [0.52, 3.3, null, null], "600 K": [0.47, 3.2, null, null], "900 K": [0.57, 3.0, null, null]}}, "undoped_seebeck_coefficient_microvolt_per_K": {"300 K": -456, "600 K": -260, "900 K": -191}, "undoped_seebeck_coefficient_with_scattering_by_density_of_states_microvolt_per_K": {"300 K": -572, "600 K": -274, "900 K": -180}, "undoped_seebeck_coefficient_by_axis_microvolt_per_K": {"a": {"300 K": -392, "600 K": -230, "900 K": -169}, "c": {"300 K": -624, "600 K": -337, "900 K": -246}}, "undoped_conductivity_over_relaxation_time_1e18_per_ohm_m_s": {"300 K": 0.001, "600 K": 0.079, "900 K": 0.41}, "undoped_conductivity_over_relaxation_time_by_axis_1e18_per_ohm_m_s": {"a": {"300 K": 0.0011, "600 K": 0.085, "900 K": 0.44}, "c": {"300 K": 0.00083, "600 K": 0.067, "900 K": 0.35}}, "undoped_carriers_of_each_sign_per_cm3": {"300 K": 1300000000000000.0, "600 K": 1.3e+17, "900 K": 8.5e+17}, "fermi_level_above_the_conduction_band_bottom_eV": {"300 K": [0.08, 0.3, null, null], "600 K": [0.05, 0.29, null, null], "900 K": [0.03, 0.26, null, null]}, "conductivity_mass_in_electron_masses": {"300 K": [0.049, 0.079, null, null], "600 K": [0.056, 0.082, null, null], "900 K": [0.066, 0.087, null, null]}, "seebeck_mass_in_electron_masses": {"300 K": [0.04, 0.056, null, null], "600 K": [0.044, 0.058, null, null], "900 K": [0.049, 0.061, null, null]}, "highest_power_factor_over_relaxation_time_1e10_W_per_m_K2_s": {"300 K": 0.7, "600 K": 2.0, "900 K": 3.7}, "doping_at_that_power_factor_per_cm3": {"300 K": 7e+17, "600 K": 3e+18, "900 K": 8e+18}, "seebeck_coefficient_at_that_power_factor_microvolt_per_K": {"300 K": -133, "600 K": -125, "900 K": -115}, "gap_of_these_bands_eV": 0.35}, "structure": {"cell": {"a": 4.299, "c": 52.852}, "sites": [["Cd", "3a", 0, 0, 0], ["In", "3a", 0, 0, 0.1983], ["In", "3a", 0, 0, 0.3986], ["In", "3a", 0, 0, 0.5978], ["In", "3a", 0, 0, 0.7984], ["As", "3a", 0, 0, 0.049], ["As", "3a", 0, 0, 0.2484], ["As", "3a", 0, 0, 0.4488], ["As", "3a", 0, 0, 0.8486], ["Se", "3a", 0, 0, 0.6474]], "relaxed_in": "r²SCAN+rVV10", "starting_structure": "a calculated one, made by putting other elements into a structure from the Materials Project or the Crystallography Open Database and relaxing it with the learned potential PET-OMat"}, "ground_state": {"method": "r²SCAN+rVV10", "program": "dft", "energy_above_hull_meV_per_atom": 8, "magnetic_order": "none"}, "notes_on_the_results": {"notes": ["The bands are r²SCAN's, corrected by a fit to HSE06's own levels at 46 k-points. Near the edges the fit misses a point that is left out of it by about 9 meV, on average.", "The bands have a gap of 0.35 eV, against a gap of 0.06 eV in r²SCAN with spin–orbit coupling. HSE06 was made self-consistent on a thin k-mesh, which can widen a narrow gap by about 0.05 eV.", "The sums count the calculated bands' states within 1.2 eV of the band edges, with BoltzTraP2's limit on the Fermi function's argument (fd._FD_XMAX) set to 60. For the second set, our script finds the mean squared velocity at each energy in bins of 0.005 meV, on up to eight randomly shifted k-meshes.", "BoltzTraP2 interpolated the bands from 412 k-points that symmetry leaves distinct, and misses further points near the edges by about 1 meV. The crystal's lattice planes lie up to 17.6 Å apart, so each k-point near a band edge was put on a line of 16 across the zone, at right angles to those planes. As a check, the sums were repeated with lines of half as many, and with a Fourier series that is smoother from one line to the next, each time with other random shifts. That changes the given tables of Seebeck coefficients and conductivities by 4% or less, with a coefficient's size taken as at least 86 μV/K and at most 500.", "The undoped crystal's own electrons and holes change the coefficient by 10 μV/K or more up to 10¹⁸ per cm³ at 900 K, and the second set's often at heavier doping and lower temperature too. Those values hang on the gap, and on giving electrons and holes the same relaxation time.", "A null Seebeck coefficient at one doping is where the Fermi level would lie over 0.5 eV beyond the gap, which wasn't calculated.", "The remaining notes are on the crystal's structure and ground state.", "In r²SCAN+rVV10, a gap as narrow as this crystal's is often half the real one, or less."]}, "run_times": {"this_property": ["r²SCAN single point, 2 runs (10 atoms): 9 s (49 k-points) and 22 s (169 k-points) on 4 vCPUs (AMD EPYC).", "r²SCAN single point with band energies, 3 runs (10 atoms, 100 k-points): from 14 s (bands at 8 k-points) to 24 s (bands at 55 k-points) on 4 vCPUs (AMD EPYC), summing to 55 s.", "r²SCAN+SOC single point with band energies, 11 runs (10 atoms, 100 k-points): from 21 s (bands at 6 k-points) to 5.5 min (bands at 86 k-points) on 16 vCPUs, summing to 16 min.", "Gaussian-process model of a hybrid's correction to the bands, 4 runs: 1 to 2 s each on 4 vCPUs (Intel Xeon), summing to 5 s.", "HSE06+SOC single point with band energies, 3 runs (10 atoms, 16 k-points, light settings): from 5.4 min (bands at 12 k-points) to 7.3 min (bands at 18 k-points) on 16 vCPUs (AMD EPYC), summing to 18 min.", "BoltzTraP2, band interpolation and Boltzmann transport, 3 runs (10 atoms, 24 bands): from 45 s to 65 s (both of those: 412 irreducible k-points) on 4 vCPUs (Intel Xeon), summing to 2.8 min.", "Together these used 9.6 vCPU-hours."]}}